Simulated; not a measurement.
{"formula": "Ir2ZnGe", "space_group": "P4/mmm", "property": "orbital make-up of the electronic states", "method": {"name": "r²SCAN, with Löwdin's projections of the states", "program": "our DFT code", "known_error": "In our tests on 61 crystals, our DFT code and VASP agreed within 0.05 eV on a centre and 1 point on a share nine times in ten, but another choice of orbitals often changes a share by 10 to 60% of itself, and typically moves a centre by 0.1 eV, or by 0.3 for an early metal's d and 0.7 for a metal's p."}, "notes": ["Our DFT code projects the states on free atoms' orbitals, made orthogonal by Löwdin's method, and our own script averages over energy, so counts and shares are approximate.", "A shell's centre is the mean energy of the middle 80% of its filled states, over all its element's atoms, and its marks are the means around their 10% and 90% points. Its count includes its share of the bonds, so a formally empty shell has one too.", "In our tests against measurement (in arXiv:1505.05245 and arXiv:2007.11150), r²SCAN put the d states of Zn and Cd 1.6 to 3.2 eV too high.", "Energies are from the Fermi level, and states are counted down to −12 eV, or −17 for Zn 3d, Ge 4s and Ge 4p. A shell may have gaps between its marks, so its centre is a mean and needn't be a level. Weight in a distant band can pull a mark far out, and the centre too.", "Densities of states are of both spins, and are converged to about 5%, except beside narrow peaks and in dips. Those at the Fermi level are averaged over about 0.1 eV, so beside a steep edge they take in its tail.", "The rest of the states lies in shells that aren't named, such as most elements' outer s, or in no orbital, as between the atoms. Most metals' empty p shells aren't projected on, so their neighbours' counts and shares take in part of that weight.", "These states are calculated without spin–orbit coupling, which would split Ir 5d."], "values": {"filled_shells": {"Ir 5d": {"electrons_per_atom": 8.3, "centre_eV": -3.51, "lower_mark_eV": -6.8, "upper_mark_eV": -1.5}, "Zn 3d": {"electrons_per_atom": 10.0, "centre_eV": -7.73, "lower_mark_eV": -8.2, "upper_mark_eV": -6.3}, "Ge 4s": {"electrons_per_atom": 1.4, "centre_eV": -10.61, "lower_mark_eV": -12.7, "upper_mark_eV": -4.4}, "Ge 4p": {"electrons_per_atom": 2.9, "centre_eV": -5.84, "lower_mark_eV": -9.0, "upper_mark_eV": -2.3}}, "states_at_the_fermi_level_per_eV_per_atom": 0.31, "mean_states_per_eV_per_atom_in_ranges_from_the_fermi_level": {"−1.5 to 0 eV": 0.37, "−0.3 to 0 eV": 0.22, "0 to 0.3 eV": 0.37, "0 to 1.5 eV": 0.48}, "shares_at_the_fermi_level_percent": {"Ir 5d": 70, "Ge 4p": 12, "Ge 4s": 6, "Zn 3d": 1, "the rest": 12}, "states_at_the_fermi_level_per_eV_per_atom_of_its_element": {"Ir 5d": 0.43, "Zn 3d": 0.007, "Ge 4s": 0.07, "Ge 4p": 0.15}}, "structure": {"cell": {"a": 4.225, "c": 3.094}, "sites": [["Ir", "2e", 0, 0.5, 0.5], ["Zn", "1a", 0, 0, 0], ["Ge", "1c", 0.5, 0.5, 0]], "relaxed_in": "r²SCAN", "starting_structure": "a calculated one from the Alexandria database"}, "ground_state": {"method": "r²SCAN", "program": "our DFT code", "energy_above_hull_meV_per_atom": 112, "magnetic_order": "none"}, "notes_on_the_results": {"notes": ["Within 1.5 eV of the Fermi level the density of states, per eV and atom and averaged over about 0.1 eV, is highest (1.02) at the lower end of that range. Within 1.5 eV of the Fermi level it is lowest (0.21) at −0.25 eV.", "The remaining notes are on the crystal's structure and ground state.", "Another structure of this formula, one built by analogy with a form of Rh₂ZnGe, in space group Fm-3m, lies 16 meV per atom below the crystal."]}, "run_times": {"this_property": ["Our DFT code, r²SCAN single point with density of states (4 atoms, 891 k-points, 5,376-point k-mesh for the density of states): 20 s on 4 vCPUs (Intel Xeon)."]}}